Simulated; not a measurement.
{"formula": "Ba2P2O7", "space_group": "P1", "property": "spin–orbit splittings at the band edges", "method": {"name": "r²SCAN with spin–orbit coupling", "program": "dft", "known_error": "In our tests on 11 semiconductors with no atom heavier than tellurium, r²SCAN's split-off energies were typically 5% under the measured ones (in Carrier and Wei, arXiv:cond-mat/0403409), while its gaps are usually too narrow, and its spin splittings have had only one test against measurement (Sakano et al., arXiv:1205.3005)."}, "notes": ["The bands, and so the gap, were made self-consistent with spin–orbit coupling, with no atom moved.", "Coordinates of k are in the reciprocal axes of the conventional cell.", "The remaining notes are on the crystal's structure and ground state.", "The gap in r²SCAN is typically 20 to 30% too narrow, by our tests."], "values": {"r²SCAN_gap_without_the_coupling_eV": 6.15, "r²SCAN_gap_with_the_coupling_eV": 6.15, "valence_top_at": "zone-boundary point k = (0.5, 0, −0.5)", "conduction_bottom_at": "Γ", "valence_spin_splitting_meV": 0, "valence_spin_splitting_coefficient_α_eV_Å": "under 0.05", "conduction_spin_splitting_meV": 0, "conduction_spin_splitting_coefficient_α_eV_Å": "under 0.05"}, "structure": {"cell": {"a": 4.7, "b": 5.655, "c": 6.744, "alpha": 107.01, "beta": 101.47, "gamma": 88.69}, "sites": [["Ba", "1a", 0, 0, 0], ["Ba", "1a", 0.3112, 0.5883, 0.4224], ["P", "1a", 0.5888, 0.4824, 0.9283], ["P", "1a", 0.7268, 0.1093, 0.4977], ["O", "1a", 0.4238, 0.0293, 0.3662], ["O", "1a", 0.4167, 0.3156, 0.0035], ["O", "1a", 0.4263, 0.6891, 0.8565], ["O", "1a", 0.6922, 0.3106, 0.719], ["O", "1a", 0.8785, 0.8964, 0.5662], ["O", "1a", 0.8897, 0.2551, 0.3979], ["O", "1a", 0.8712, 0.5797, 0.0849]], "relaxed_in": "r²SCAN", "starting_structure": "a calculated one from the Open Quantum Materials Database"}, "ground_state": {"method": "r²SCAN", "program": "dft", "energy_above_hull_meV_per_atom": 66, "magnetic_order": "none"}, "notes_on_the_results": {"notes": ["Without the coupling, neither edge is a threefold level that lies clear of the other bands, so no split-off energy is given.", "Spins at the valence edge: the band's two branches lie within 1 meV of each other. Near the zone-boundary point k = (0.5, 0, −0.5) they have no splitting that is linear in k, or one with a coefficient under 0.05 eV Å. The fit gives about 0.007, which is too small to be resolved here.", "Spins at the conduction edge: the band's two branches lie within 1 meV of each other. Near Γ they have no splitting that is linear in k, or one with a coefficient under 0.05 eV Å.", "The remaining notes are on the crystal's structure and ground state.", "The crystal lies 66 meV per atom above another structure of this formula, a measured one (COD 2228584) in space group Pnma."]}, "run_times": {"this_property": ["r²SCAN+SOC single point with band energies (11 atoms, 60 k-points, with a search for the band edges over many further k-points): 26 s on 16 vCPUs (AMD EPYC)."]}}